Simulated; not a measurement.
{"formula": "SnO2", "space_group": "P4_2/mnm", "property": "point defect", "of": {"defect": "interstitial Zn"}, "method": {"name": "HSE06 supercell at one k-point, with the atoms relaxed from where r²SCAN left them after a search in PBEsol, and corrected for its size, with r²SCAN's changes of energy in a larger supercell of 144 atoms", "program": "VASP 6.6.1, with our DFT code for the band gap and the permittivities, and pydefect 0.10.1 for the correction", "known_error": "This sort of defect wasn't checked systematically, but donors' levels deeper than 0.1 eV were 0.3 eV from measured ones on average, and anion vacancies' 0.5 eV; those tests had no larger supercell and no relaxation in the hybrid. This method failed a later check on impurities of many sorts, though it would have passed without the cases in Ge. It missed 11 of 52 measured levels, and we allowed at most a fifth. With each missed one put at a band edge, it was off by 17% of the gap on average, and a guess of mid-gap by 24%. That leaves out 54 more, which it hadn't settled or hadn't been run for. Of the 33 in hosts other than Ge it missed 2, and was off by 9%, against that guess's 24%."}, "notes": ["Charges from +2 to 0 were calculated, in a supercell of 72 atoms whose images lie 9.5 Å apart. There, at one mean-value k-point, away from Γ, VASP relaxed eight defect structures with PBEsol, and then, with r²SCAN, the best at each charge that the defect held. A relaxation stops, often at its first step in the second functional, once it is predicted to gain under 4 meV more in the first or 8 meV in the second, and that gain is counted. One that runs out of steps may have up to 50 meV left. The size correction (after Kumagai and Oba) uses a static permittivity of 9.6 to 11.9 by axis.", "Only its likeliest places were calculated, so a lower one may have been missed. Only the nearest neighbours are listed, so longer bonds may be left out.", "The remaining notes are on the crystal's structure and ground state.", "The gap of an oxide of Zn, Cd, In or tetravalent Sn in r²SCAN is often half the real one."], "caution": "Some of these results are doubtful; see the notes after them.", "values": {"host_band_gap_eV": 2.84, "stable_charges": [2, 1, 0], "further_charges_may_be_stable": true, "transition_levels": [{"charges": "+2/+1", "above_valence_band_eV": 2.74, "below_conduction_band_eV": 0.1, "kind": "shallow donor"}, {"charges": "+1/0", "above_valence_band_eV": 2.81, "below_conduction_band_eV": 0.03, "kind": "shallow donor"}]}, "structure": {"cell": {"a": 4.76, "c": 3.201}, "sites": [["Sn", "2a", 0, 0, 0], ["O", "4f", 0.3059, 0.3059, 0]], "relaxed_in": "r²SCAN", "starting_structure": "a measured one from the Crystallography Open Database"}, "ground_state": {"method": "r²SCAN", "program": "our DFT code", "energy_above_hull_meV_per_atom": 0, "magnetic_order": "none"}, "notes_on_the_results": {"notes": ["VASP then relaxed the perfect cell and two of the defect's structures in HSE06, on the same lattice. The perfect cell's atoms hardly moved. The valence-band top is the perfect cell's highest level, moved by r²SCAN's step from its k-point to the true top, and the gap of 2.8 eV is HSE06's by our DFT code. These values leave out spin–orbit coupling, which hardly changes the ground state's gap.", "With r²SCAN, VASP also relaxed the states that are stable or nearly so in a larger supercell, of 144 atoms whose images lie 13.5 Å apart, and corrected them likewise. That changed their energies by +0.03 eV at +2. HSE06 wasn't run in that cell, and its energies at those charges are given the same changes.", "As the Fermi level rises through the gap, the defect's charge goes from +2 to +1, then 0. (+2/+1) is shallow: no deeper state of its electron was found, and a hydrogen-like model with a calculated band mass of 0.22 free-electron masses binds it by roughly 0.099 eV. (+1/0) is shallow: no deeper state of its electron was found, and a hydrogen-like model with a calculated band mass of 0.22 free-electron masses binds it by roughly 0.025 eV. No negative state was found to be stable in the gap.", "Counting from the valence-band top, the study from r²SCAN's energies, in the same gap, has (+2/+1) shallow, about 0.099 eV from the conduction-band bottom by a hydrogen-like model; (+1/0) shallow, about 0.025 eV from the conduction-band bottom by a hydrogen-like model.", "At a charge of +2, it has 6 O at 1.90 to 2.22 Å.", "In HSE06 some of the charge is in a band at a charge of +1, so that state is left out.", "The defect's own relaxation in HSE06 gained 0.01 eV at +2.", "No run was made at a negative charge, since the search stops where PBEsol shows no level of the defect's own for more electrons, so such a state isn't ruled out.", "These further numbers aren't settled. A state at a charge of +1 isn't counted, since some of the charge is in a band. If it is counted, then by HSE06's own states, at +2 and +1, (+2/+1) lies 0.30 eV inside the conduction band. The energy of so spread an electron depends on the cell. At its one k-point, the perfect crystal's lowest empty level lies 1.02 eV above the conduction-band bottom, and the electron gains up to 0.15 eV by exchange with itself.", "A shallow level's depth isn't the hybrid's own, since the model takes its mass and permittivity from the study in r²SCAN. HSE06 often makes so wide a gap too narrow, by a few tenths of an eV or, in the widest, by over 2 eV, so levels may lie further from one edge or both than is given, and one just inside the true gap may be missed.", "The functionals r²SCAN, HSE06 and DD-RSH-CAM agree that this defect can turn positive (a donor level), and that it is stable at a charge of +2, +1 and 0. A level counts here however deep it is, and needn't dope the crystal. Further charges may be stable in each. Of the levels that can be compared, (+2/+1) differs most: r²SCAN, HSE06 and DD-RSH-CAM make it shallow by the same hydrogen-like model, and differ by 2% of the gap. These results aren't independent: each hybrid starts from r²SCAN's structures and spins and tries no other charge, and r²SCAN takes HSE06's band edges.", "Across a series of dopants between the atoms in this crystal, r²SCAN and HSE06 agree on the trend of the levels that both give as values. Among 9 dopants, 13 pairs of those levels have the same charges and lie at least 5% of the gap apart in some functional, and both put 13 of these pairs in the same order. That leaves out any level that one of them doesn't settle, on which they may agree less. On whether a dopant can turn positive, negative, both or neither anywhere in the gap, they agree for 8 of the 8 whose stable charges both give. DD-RSH-CAM has too few of those levels to be compared."]}, "run_times": {"this_property": ["Our DFT code, r²SCAN single point (6 atoms, 175 k-points): 2 s on 4 vCPUs (AMD EPYC).", "Our DFT code, HSE06 single point (6 atoms, 175 k-points): 9 s on 16 vCPUs (AMD EPYC).", "Our DFT code, r²SCAN single point with band energies (6 atoms, 250 k-points, bands at 4 k-points): 5 s on 4 vCPUs (AMD EPYC).", "Our DFT code, r²SCAN DFPT Γ-point phonons, permittivity and Born charges with their ground state (6 atoms, 192 k-points, further k-points of its own for the field's response): 4 s on one H100 GPU.", "pydefect, finite-size charge corrections, 9 runs: 2 to 3 s each on 4 vCPUs, summing to 23 s.", "Its runs, timed or not, include those on the perfect crystal, and the semilocal search for the defect's structures."]}}